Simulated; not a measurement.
{"formula": "Ca2InAl", "space_group": "Fm-3m", "property": "optical response and colour of a metal", "method": {"name": "r²SCAN", "program": "dft", "known_error": "In our tests on 21 metals, its reflectance near 633 nm missed the measured one by 4 percentage points in the median, but by 19 to 28 in copper, TiN and AuAl₂, and in an earlier test by 38 in VN."}, "notes": ["The spectrum is that of independent particles, without local fields or spin–orbit coupling. The free electrons' damping isn't calculated, but taken as 0.1 eV. The transitions between bands are smeared by 0.1 eV, and their lifetimes, which would smooth peaks and dips, are left out.", "A reflectance is a flat surface's at normal incidence, and the colour is that of its mirror reflection in daylight. They and ε are means over polarisations. The film is free-standing and has that mean ε, and the sunlight is AM1.5G. The sphere is far smaller than the wavelength, and a value for a range is a mean over photon energy. The dip is the lowest clear local minimum from 390 to 750 nm, and its place is only rough.", "The lowest plasmon is taken as the first energy at which ε₁ rises through zero with an ε₂ under 2, or under 5 if that zero is sharp. The strongest peak of energy loss can lie far higher. Over 8 eV ε₁ often grazes zero, so the plasmon can be many eV wide, and another zero could have counted. Its energy hasn't been tested against measurement."], "structure": {"cell": {"a": 7.555}, "sites": [["Ca", "8c", 0.25, 0.25, 0.25], ["In", "4a", 0, 0, 0], ["Al", "4b", 0.5, 0.5, 0.5]], "relaxed_in": "r²SCAN", "starting_structure": "a calculated one from the Alexandria database"}, "values": {"unscreened_plasma_energy_of_free_electrons_eV": 6.05, "lowest_plasmon_eV": 10.78, "interband_onset_eV": null, "reflectance_percent": {"450 nm": 61, "550 nm": 53, "633 nm": 62, "650 nm": 62}, "permittivity_at_633_nm": {"ε1": -8.3, "ε2": 15}, "dip_in_reflectance": {"wavelength_nm": 540, "reflectance_percent": 52}, "interband_ε2": {"0.5 eV": 3.6, "0.75 eV": 4.1, "1 eV": 10, "1.25 eV": 13, "1.5 eV": 19, "2 eV": 14, "3 eV": 8.3, "5 eV": 4.9}, "plasmonic_quality_−ε1/ε2_at_633_nm": 0.54, "colour_CIELAB": {"L*": 80, "a*": 7, "b*": -4, "C*": 8}, "sunlight_absorbed_by_an_opaque_piece_percent": 35, "daylight_through_a_10_nm_film_percent": 31, "absorption_of_a_small_sphere_in_water_um2_per_um3": {"400 to 700 nm": 20, "700 to 1350 nm": 7.1}, "mean_interband_ε2_from_800_to_2500_nm": 9.8}, "ground_state": {"method": "r²SCAN", "program": "dft", "energy_above_hull_meV_per_atom": 72, "magnetic_order": "none"}, "notes_on_the_results": {"notes": ["With the transitions between bands, the lowest plasmon lies at 10.78 eV, where the mean ε₁ rises through zero and ε₂, with the free electrons' part, is 0.27.", "Up to 8 eV, the mean ε₂ of the transitions between bands has local peaks of 20 at 1.6 eV and 5.7 at 4.9 eV. It is already over 1 at 0.3 eV, the lowest energy that is looked at, so no onset is given. A clear window, in which it stays under 1 just above the plasmon, is looked for only where the plasmon lies under 5 eV.", "Between 0.5 and 5 eV, a small sphere of it in water absorbs with its most prominent peak at 4.40 eV, where its cross-section for each volume is 113 μm² per μm³ and ε is −2.5 + 3.9i. The sphere's plasmon needs ε₁ near −3.5 and a small ε₂."]}, "run_times": {"this_property": ["r²SCAN single point with independent-particle optics (4 atoms, 8×8×8 k-mesh, 60 bands, k·p interpolation between the k-points): 23 s on 4 vCPUs (Intel Xeon)."]}}